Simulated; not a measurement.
{"formula": "CsYbCoS3", "space_group": "Cmcm", "property": "band gap", "method": {"name": "HSE06, without phonons or spin–orbit coupling", "program": "dft", "known_error": "In our tests on 44 magnetic insulators of 3d metals, HSE06 missed the measured gap, mostly an edge of absorption, by 0.7 eV on average, and was usually too wide."}, "notes": ["Whether the gap is direct is judged in the zone of the magnetic cell, which is twice as large as the crystal's primitive cell and folds its bands.", "HSE06 can open a false gap in a magnetic chalcogenide, pnictide or intermetallic compound of V, Cr, Fe, Co or Ni that is really a metal, or make a real gap far too wide: in one of our tests three times the measured one.", "HSE06 with spin–orbit coupling isn't set up here for magnets.", "Spin–orbit coupling, which is left out, splits a partly filled f shell, and may change this gap markedly.", "The remaining notes are on the crystal's structure and ground state.", "r²SCAN binds trivalent Yb too weakly, by about 0.6 eV for each Yb atom beyond its usual error, and divalent YbCl₂ by 0.4, in our tests against measurement. It also puts Yb's filled 4f levels too high, which narrows the gap of a compound of divalent Yb or closes it.", "r²SCAN+rVV10 can give a metal moments that are too large, or that the real one lacks, and can choose the wrong order."], "caution": "The crystal's structure or ground state is in some doubt; see the notes after the results.", "values": {"band_gap_eV": 2.11, "gap_type": "direct", "least_direct_gap_eV": 2.11, "band_gap_with_spin_orbit_eV": null}, "structure": {"cell": {"a": 3.918, "b": 15.216, "c": 10.36}, "sites": [["Cs", "4c", 0, 0.263, 0.25], ["Yb", "4a", 0, 0, 0], ["Co", "4c", 0, 0.5372, 0.25], ["S", "4c", 0, 0.9527, 0.25], ["S", "8f", 0, 0.386, 0.5639]], "relaxed_in": "r²SCAN+rVV10", "starting_structure": "a calculated one from the Materials Project"}, "ground_state": {"method": "r²SCAN+rVV10", "program": "dft", "energy_above_hull_meV_per_atom": 0, "band_gap_eV": 0.0, "band_gap_with_spin_orbit_eV": 0.0, "magnetic_order": "antiferromagnetic"}, "notes_on_the_results": {"notes": ["The structure was relaxed as a metal's, since r²SCAN+rVV10 leaves it no gap.", "The remaining notes are on the crystal's structure and ground state.", "With an open 4f shell on Yb, the crystal may really have a gap: in our tests r²SCAN left none in NaYbS₂, to which HSE06 gave 2.2 eV."]}, "run_times": {"this_property": ["HSE06 single point with band energies (24 atoms, 24 k-points, bands at 6 k-points, spin-polarised): 42 min on 32 vCPUs (AMD EPYC)."]}}